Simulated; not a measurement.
{"formula": "AgGa(SO4)2", "space_group": "C2/m", "property": "refractive index and optical absorption", "method": {"name": "r²SCAN by independent particles, moved to HSE06's gap, without excitons, local fields, phonons or spin–orbit coupling", "program": "dft", "known_error": "In our tests on 54 crystals with direct gaps over 1.2 eV, it missed the refractive index measured below the gap by 3% on average, while Abbe numbers were about a quarter too high, and absorption near the edge was often only half the measured."}, "notes": ["The remaining notes are on the crystal's structure and ground state.", "r²SCAN puts Cu's and Ag's filled d levels too high, so such a compound's gap is typically 0.8 to 1.5 eV too narrow, and can close."], "caution": "Some of these results are doubtful; see the notes after them.", "values": {"refractive_index_at_long_wavelengths": 1.67, "electronic_permittivity": 2.8, "refractive_index_at_589_nm": 1.69, "refractive_index_at_589_nm_by_polarisation": {"along b": 1.68, "at 25° from a": 1.68, "at 24° from c": 1.71}, "birefringence_at_long_wavelengths": 0.03, "birefringence_at_589_nm": 0.032, "abbe_number": 70, "onset_of_direct_absorption_at_1_per_μm_eV": 5.96, "onset_above_band_gap_eV": 0.98, "onset_of_direct_absorption_at_10_per_μm_eV": 7.96, "direct_absorption_at_589_nm_per_μm": 0, "efficiency_of_an_ideal_solar_cell_0.5_μm_thick_by_direct_absorption_percent": 0.0}, "structure": {"cell": {"a": 7.945, "b": 5.131, "c": 7.265, "beta": 91.77}, "sites": [["Ag", "2a", 0, 0, 0], ["Ga", "2c", 0, 0, 0.5], ["S", "4i", 0.3608, 0, 0.7129], ["O", "4i", 0.2386, 0, 0.5553], ["O", "4i", 0.2874, 0, 0.8919], ["O", "8j", 0.0291, 0.2645, 0.3056]], "relaxed_in": "r²SCAN", "starting_structure": "a calculated one from the Materials Project"}, "ground_state": {"method": "r²SCAN", "program": "dft", "energy_above_hull_meV_per_atom": 0, "magnetic_order": "none"}, "notes_on_the_results": {"notes": ["Every transition is moved up by 1.46 eV, which makes the least direct gap 5.16 eV, as in HSE06. The band gap in HSE06 is 4.98 eV, and without phonons nothing is absorbed between the two.", "The transition across r²SCAN's least direct gap, at Γ, is forbidden or nearly so: its Kane energy 2|p|²/m is under 0.01 eV. The first transition at that point whose mean Kane energy is 1 eV or more lies 2.90 eV higher.", "Direct absorption that is under 1 per μm, but can still matter in a thick piece, begins at the least direct gap of 5.16 eV.", "Some polarisation reaches 1 per μm at 5.73 eV, and at 6.21 eV all of them do, a spread of 0.48 eV. The first polarisation lies at 44° from c and the last along b, 90° apart.", "Spin–orbit coupling, which is left out, narrows the band gap by 0.06 eV, and may move the onsets by as much.", "The onsets share the error of HSE06's gap. In our tests on crystals other than halides to which it gave 4 to 6 eV, HSE06 missed 14 measured band gaps by 0.4 eV on average, nearly always too narrow, and 28 edges of absorption by as much, either way."]}, "run_times": {"this_property": ["HSE06 single point with band energies (12 atoms, 48 k-points, bands at 4 k-points): 18 s on 16 vCPUs (AMD EPYC).", "r²SCAN single point with independent-particle optics, 2 runs (12 atoms, 120 k-points): 14 s (1 k-point for the optics, 21 empty bands) and 2.2 min (34 empty bands) on 4 vCPUs (AMD EPYC).", "Together these used 15 vCPU-minutes."]}}